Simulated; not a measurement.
{"formula": "Na2S2O7", "space_group": "P-1", "property": "surface energy and band edges", "of": {"face": "(0 0 1)", "termination": "O, with 2 O at 0.09 Å beneath it as cut"}, "method": {"name": "r²SCAN on a slab, with HSE06 for the band edges that are marked so", "program": "dft", "known_error": "In our tests on ten faces, ionisation energies were on average 0.4 eV off in HSE06 and 0.8 in r²SCAN, and up to 1.1 and 1.7 too low (MgO), and seven faces' affinities 0.3 and 0.4 eV off on average, and up to 0.9 and 1.2; the surface energy is untested."}, "notes": ["The band edges are the crystal's own, and leave out the face's states in the gap.", "The cut breaks 13.1 Na–O (2.42 to 2.49 Å) bonds per nm², for the two new faces together.", "The slab is bare and stoichiometric. A learned potential (PET-OMat) chose its cut and starting positions, from which r²SCAN relaxed it, with its middle held. A reconstruction may have been missed.", "The remaining notes are on the crystal's structure and ground state.", "The gap in r²SCAN is typically 20 to 30% too narrow, by our tests."], "caution": "Some of these results are doubtful; see the notes after them.", "values": {"surface_energy_J_per_m2": 0.18, "ionisation_energy_eV": 7.94, "electron_affinity_eV": 1.78, "ionisation_energy_hse06_eV": 8.84, "electron_affinity_hse06_eV": 1.45, "gap_at_face_eV": 5.96, "filled_surface_states_above_valence_top_eV": 0.19, "tensile_surface_stress_averaged_over_directions_N_per_m": 0.5, "outer_atoms_move_out_from_slab_middle_A": {"O": -0.09}}, "structure": {"cell": {"a": 6.751, "b": 6.818, "c": 6.861, "alpha": 83.57, "beta": 62.97, "gamma": 83.66}, "sites": [["Na", "2i", 0.1184, 0.1655, 0.255], ["Na", "2i", 0.2712, 0.3616, 0.6749], ["S", "2i", 0.2336, 0.6596, 0.2501], ["S", "2i", 0.3581, 0.8587, 0.8134], ["O", "2i", 0.0845, 0.8291, 0.35], ["O", "2i", 0.1161, 0.5101, 0.2172], ["O", "2i", 0.2061, 0.74, 0.7912], ["O", "2i", 0.2645, 0.0526, 0.8917], ["O", "2i", 0.3777, 0.5842, 0.3492], ["O", "2i", 0.4159, 0.739, 0.0096], ["O", "2i", 0.4183, 0.1437, 0.3639]], "relaxed_in": "r²SCAN", "starting_structure": "a measured one from the Crystallography Open Database", "slab": {"atoms": 66, "thickness_A": 18.3, "surface_cell": {"a": 6.75, "b": 6.82, "gamma": 83.7}}}, "ground_state": {"method": "r²SCAN", "program": "dft", "energy_above_hull_meV_per_atom": 0, "magnetic_order": "none"}, "notes_on_the_results": {"notes": ["The gap is wider than any in our tests, so the band edges may be off by more than in those."]}, "run_times": {"this_property": ["The learned potential PET-OMat, first guess at the structure, which DFT may not use (22 atoms): 19 s on 4 vCPUs (AMD EPYC).", "The learned potential PET-OMat, screening and relaxations of candidate slabs, 3 runs (at most 128 atoms): from 2.6 min (1 face) to 13 min (14 faces) on 16 vCPUs, summing to 19 min.", "r²SCAN relaxation in a fixed cell, 7 runs (9 k-points, cell with vacuum): from 17 s (44 atoms, 6 steps) to 39 s (66 atoms, 9 steps) on 16 vCPUs, summing to 3.4 min.", "r²SCAN relaxation in a fixed cell (44 atoms, 9 k-points, cell with vacuum, 6 steps): 97 s on 4 vCPUs (Intel Xeon 6975P-C).", "r²SCAN single point, 7 runs (9 k-points, cell with vacuum): from 11 s (44 atoms) to 17 s (66 atoms) on 16 vCPUs (AMD EPYC), summing to 96 s.", "r²SCAN single point, 8 runs: from 8 s (22 atoms, 36 k-points) to 54 s (44 atoms, 4 k-points, cell with vacuum) on 4 vCPUs, summing to 3.7 min.", "r²SCAN single point with band energies, 4 runs (66 atoms, 9 k-points, bands at 20 k-points, cell with vacuum): 37 to 49 s each on 16 vCPUs, summing to 2.9 min.", "r²SCAN single point with band energies (22 atoms, 3×3×3 k-mesh, bands at 1 k-point): 25 s on 4 vCPUs (Intel Xeon).", "HSE06 single point with band energies (22 atoms, 3×3×3 k-mesh, bands at 1 k-point): 13 s on 16 vCPUs (AMD EPYC).", "HSE06 single point, 4 runs (44 atoms, 4 k-points, cell with vacuum): 23 to 29 s each on 16 vCPUs (AMD EPYC), summing to 1.7 min.", "Together these used 8.1 vCPU-hours.", "These runs were for 4 cuts of its faces together."]}}